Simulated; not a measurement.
{"material": "amorphous Dy₀.₇Zr₀.₃O₁.₄₁N₀.₁₆ on InSb", "family": "amorphous insulators on silicon, germanium and other cubic channels", "design": {"channel": "InSb", "host": "Dy", "guest": "Zr", "share": 0.3, "nitrogen": 0.1}, "what": "one cell of amorphous Dy₀.₇Zr₀.₃O₁.₄₁N₀.₁₆", "formula": "Dy28Zr12N6O57", "method": "Quenched from the melt with the learned potential PET-MAD, which also gave the vibrations, and relaxed with its cell in r²SCAN (our DFT code). The gap with vibrations is from one snapshot, so its difference from the gap at rest is noisy. A gap is at Γ. It passes over one filled level for every 20 anions, and up to as many empty ones that are spread over fewer than ten atoms. The optical permittivity is from r²SCAN in VASP.", "check_against_measurements": {"summary": "This method failed its check, against internal photoemission from one group on 12 channels and photoemission from seven groups on silicon. Between channels, a change in the insulator's conduction edge over the channel's valence edge was 0.68 eV off (root mean square), where 0.5 was allowed and predicting no change gives 0.70. A change of insulator was 0.69 eV off for electrons, against 0.64, and 0.87 for holes, against 0.92. Without silica, both were about twice as far off as predicting no change. Against internal photoemission, the conduction edges of insulators other than silica lay 0.5 eV too low on silicon, on average, and 0.5 eV too high on germanium. Barriers for holes were 0.7 eV too high on average, and Al₂O₃'s and HfO₂'s on silicon 0.9 to 2.3 eV too high. Nine of the alloy channels weren't compared, SiGe among them. The channel's gap, which the barrier for electrons subtracts, is unchecked, as are the density, the permittivity and the bonds.", "properties": {}}, "known_limit": "Where our DFT code holds a lanthanide's 4f shell in the core, it uses pslibrary's PAW files with an added f projector. That projector was set by agreement with VASP, so a repeat in VASP isn't wholly independent.", "caveats": ["The learned potential treated Dy as Y. DFT has Dy with its 4f shell in the core, so the edges leave out any 4f levels.", "By our own rule, a cell is partly crystallised if its cations' strongest Bragg peak is over half a perfect crystal's. Glassy ones have 0.15 to 0.4 of it, and some lie between.", "The hybrid's gaps of these glasses can miss those of real films by about 2 eV either way. Silica's is 9.9 eV against a measured 8.9 (Afanas'ev and Stesmans, 2000)."], "quench_ps": 13.8, "partly_crystallised": false, "density_g_cm3": 7.539, "optical_permittivity_zz": 4.322, "gap_ev": {"r2scan": 3.664, "hse06": 4.522, "dielectric_dependent_pbe0": 5.109, "dielectric_dependent_pbe0_with_vibrations": 4.503}, "cations": {"Dy": {"anions_around": 6.5, "median_bond_angstrom": 2.3}, "Zr": {"anions_around": 6.0, "median_bond_angstrom": 2.121}}, "largest_force_left_ev_angstrom": 0.059, "structure_from_learned_potential": {"lattice_angstrom": [[11.503, 0.0, 0.0], [0.0, 11.503, 0.0], [0.0, 0.0, 11.503]], "sites_fractional": [["O", 0.5082, 0.9414, 0.5969], ["Dy", 0.3883, 0.0037, 0.4418], ["Dy", 0.6609, 0.8731, 0.5034], ["O", 0.2649, 0.9186, 0.5875], ["Dy", 0.7248, 0.4063, 0.1018], ["O", 0.9821, 0.0019, 0.2076], ["O", 0.9186, 0.0939, 0.9754], ["Dy", 0.8614, 0.459, 0.8396], ["O", 0.1803, 0.6194, 0.9497], ["O", 0.6954, 0.4825, 0.7496], ["Dy", 0.8482, 0.9384, 0.7573], ["O", 0.003, 0.7424, 0.3963], ["O", 0.7832, 0.8104, 0.6404], ["O", 0.3715, 0.3269, 0.2794], ["Zr", 0.6856, 0.4198, 0.5893], ["Dy", 0.8558, 0.8363, 0.2767], ["O", 0.9537, 0.5839, 0.9476], ["N", 0.2216, 0.9096, 0.3264], ["Dy", 0.8856, 0.6818, 0.5513], ["O", 0.5191, 0.6069, 0.2322], ["O", 0.6223, 0.0659, 0.1007], ["Dy", 0.03, 0.9276, 0.0278], ["O", 0.2351, 0.4046, 0.0449], ["Zr", 0.3144, 0.1598, 0.8767], ["O", 0.8037, 0.5151, 0.4947], ["O", 0.1918, 0.2125, 0.7555], ["O", 0.5993, 0.2668, 0.3157], ["O", 0.6027, 0.1577, 0.8696], ["O", 0.0498, 0.2447, 0.5479], ["O", 0.0274, 0.4694, 0.2076], ["Dy", 0.4959, 0.2083, 0.1668], ["Zr", 0.6584, 0.584, 0.359], ["Zr", 0.1, 0.0364, 0.3413], ["N", 0.401, 0.0357, 0.7907], ["O", 0.7542, 0.0678, 0.6314], ["O", 0.408, 0.5884, 0.9832], ["O", 0.0954, 0.4127, 0.845], ["Zr", 0.5943, 0.9275, 0.2257], ["O", 0.7694, 0.4859, 0.2654], ["Dy", 0.1904, 0.2994, 0.3781], ["Zr", 0.1419, 0.8204, 0.4968], ["O", 0.7871, 0.2836, 0.4944], ["O", 0.2596, 0.6159, 0.2], ["O", 0.04, 0.9793, 0.4952], ["O", 0.7224, 0.9688, 0.8962], ["Dy", 0.5808, 0.3493, 0.8533], ["Dy", 0.2837, 0.4701, 0.8642], ["O", 0.2445, 0.7904, 0.809], ["Zr", 0.7452, 0.1347, 0.9834], ["Dy", 0.2824, 0.0167, 0.1414], ["Dy", 0.7575, 0.1653, 0.3291], ["O", 0.7127, 0.5711, 0.9994], ["Dy", 0.3603, 0.7561, 0.282], ["Zr", 0.3055, 0.748, 0.9682], ["N", 0.5532, 0.4825, 0.4825], ["Dy", 0.1082, 0.6085, 0.3105], ["O", 0.7902, 0.2203, 0.1458], ["O", 0.4319, 0.8342, 0.1152], ["Dy", 0.56, 0.1113, 0.6753], ["Zr", 0.4708, 0.3197, 0.4353], ["O", 0.0486, 0.7703, 0.6307], ["N", 0.7202, 0.978, 0.3414], ["O", 0.4723, 0.1623, 0.507], ["O", 0.5819, 0.2992, 0.6626], ["Dy", 0.0347, 0.2166, 0.864], ["Dy", 0.5653, 0.6847, 0.0576], ["O", 0.3143, 0.3812, 0.4989], ["O", 0.9586, 0.5558, 0.6942], ["Dy", 0.908, 0.4053, 0.3734], ["O", 0.4371, 0.0488, 0.2581], ["Dy", 0.3803, 0.4767, 0.1455], ["Dy", 0.991, 0.1959, 0.1405], ["Zr", 0.8908, 0.1868, 0.6077], ["Dy", 0.1575, 0.086, 0.6213], ["Dy", 0.0875, 0.4186, 0.645], ["Dy", 0.0721, 0.6827, 0.7995], ["O", 0.7538, 0.3133, 0.9325], ["O", 0.4632, 0.8072, 0.8848], ["O", 0.9729, 0.3374, 0.0132], ["O", 0.2328, 0.5361, 0.6908], ["Dy", 0.5268, 0.98, 0.9412], ["O", 0.9541, 0.224, 0.3258], ["O", 0.1677, 0.1614, 0.2266], ["Dy", 0.8362, 0.7242, 0.0047], ["O", 0.9843, 0.0785, 0.7216], ["N", 0.6981, 0.809, 0.1355], ["O", 0.3937, 0.3171, 0.8536], ["O", 0.9599, 0.7736, 0.1291], ["Dy", 0.3602, 0.5679, 0.5549], ["O", 0.0772, 0.4663, 0.4423], ["O", 0.5422, 0.3701, 0.068], ["O", 0.2504, 0.6814, 0.4397], ["O", 0.159, 0.107, 0.9775], ["Zr", 0.3893, 0.8535, 0.7144], ["O", 0.2059, 0.867, 0.05], ["O", 0.5035, 0.8488, 0.3685], ["Zr", 0.0757, 0.4789, 0.035], ["O", 0.3995, 0.1096, 0.0275], ["O", 0.4401, 0.7096, 0.6398], ["O", 0.229, 0.1284, 0.4488], ["O", 0.9041, 0.3076, 0.7263], ["O", 0.9538, 0.8256, 0.8807], ["N", 0.7432, 0.726, 0.4042]]}, "structure_after_r2scan": {"lattice_angstrom": [[11.502, 0.148, 0.289], [0.148, 11.28, 0.427], [0.289, 0.427, 11.299]], "sites_fractional": [["O", 0.5036, 0.9506, 0.59], ["Dy", 0.3814, 0.0194, 0.446], ["Dy", 0.6232, 0.8104, 0.5232], ["O", 0.2629, 0.9114, 0.5908], ["Dy", 0.6967, 0.3974, 0.1196], ["O", 0.0051, 0.9994, 0.2129], ["O", 0.9111, 0.0816, 0.9895], ["Dy", 0.851, 0.4633, 0.852], ["O", 0.1859, 0.6178, 0.9611], ["O", 0.6906, 0.4796, 0.7427], ["Dy", 0.8472, 0.9225, 0.7538], ["O", 0.004, 0.7517, 0.4098], ["O", 0.7629, 0.796, 0.6539], ["O", 0.3763, 0.3226, 0.2796], ["Zr", 0.6907, 0.44, 0.5736], ["Dy", 0.8555, 0.8343, 0.2987], ["O", 0.9676, 0.5737, 0.9535], ["N", 0.2028, 0.9388, 0.3437], ["Dy", 0.8902, 0.6789, 0.5671], ["O", 0.5584, 0.5543, 0.1713], ["O", 0.6079, 0.0457, 0.0956], ["Dy", 0.0422, 0.9221, 0.0353], ["O", 0.2529, 0.3955, 0.0375], ["Zr", 0.3084, 0.1723, 0.8651], ["O", 0.8576, 0.4912, 0.5287], ["O", 0.1808, 0.2169, 0.7447], ["O", 0.6038, 0.2994, 0.2868], ["O", 0.6038, 0.1518, 0.8544], ["O", 0.0392, 0.2604, 0.5192], ["O", 0.0499, 0.4641, 0.2135], ["Dy", 0.4932, 0.1941, 0.1712], ["Zr", 0.6628, 0.6116, 0.3121], ["Zr", 0.0766, 0.0736, 0.3648], ["N", 0.3919, 0.0425, 0.7812], ["O", 0.7607, 0.0736, 0.6354], ["O", 0.4189, 0.5887, 0.9644], ["O", 0.1166, 0.4082, 0.8487], ["Zr", 0.5939, 0.8986, 0.2265], ["O", 0.7848, 0.4871, 0.2627], ["Dy", 0.2041, 0.3249, 0.3812], ["Zr", 0.1344, 0.8298, 0.4951], ["O", 0.7739, 0.2888, 0.4984], ["O", 0.2791, 0.639, 0.1833], ["O", 0.0262, 0.998, 0.5207], ["O", 0.7151, 0.9527, 0.8998], ["Dy", 0.5787, 0.3437, 0.8466], ["Dy", 0.2942, 0.4834, 0.8518], ["O", 0.2396, 0.8086, 0.8293], ["Zr", 0.737, 0.1209, 0.9821], ["Dy", 0.2472, 0.0561, 0.1473], ["Dy", 0.7231, 0.1559, 0.3594], ["O", 0.7322, 0.5626, 0.9836], ["Dy", 0.3363, 0.8005, 0.2631], ["Zr", 0.3075, 0.7429, 0.985], ["N", 0.5636, 0.5066, 0.4552], ["Dy", 0.1047, 0.6304, 0.2889], ["O", 0.762, 0.1961, 0.1538], ["O", 0.4634, 0.8228, 0.099], ["Dy", 0.57, 0.1161, 0.6591], ["Zr", 0.4882, 0.3398, 0.4333], ["O", 0.0288, 0.7943, 0.6462], ["N", 0.6969, 0.9586, 0.3477], ["O", 0.5152, 0.1598, 0.4665], ["O", 0.5689, 0.3128, 0.6291], ["Dy", 0.0251, 0.2163, 0.8678], ["Dy", 0.5788, 0.6805, 0.0158], ["O", 0.3309, 0.4016, 0.4954], ["O", 0.9676, 0.5634, 0.7141], ["Dy", 0.9215, 0.3991, 0.3796], ["O", 0.4197, 0.0159, 0.2538], ["Dy", 0.3884, 0.4746, 0.1352], ["Dy", 0.9524, 0.1847, 0.1496], ["Zr", 0.893, 0.1942, 0.6103], ["Dy", 0.1551, 0.0716, 0.6398], ["Dy", 0.0849, 0.4284, 0.6443], ["Dy", 0.0765, 0.686, 0.8072], ["O", 0.7467, 0.3038, 0.9371], ["O", 0.4655, 0.8068, 0.8752], ["O", 0.964, 0.3333, 0.0162], ["O", 0.2291, 0.5643, 0.6805], ["Dy", 0.5141, 0.98, 0.9413], ["O", 0.9145, 0.1892, 0.3412], ["O", 0.1438, 0.2001, 0.2387], ["Dy", 0.8586, 0.7019, 0.0374], ["O", 0.9781, 0.08, 0.7367], ["N", 0.7092, 0.7657, 0.1685], ["O", 0.3927, 0.3235, 0.8224], ["O", 0.9831, 0.7547, 0.159], ["Dy", 0.365, 0.5916, 0.5352], ["O", 0.0932, 0.4843, 0.4375], ["O", 0.5275, 0.3487, 0.0466], ["O", 0.2453, 0.6995, 0.4232], ["O", 0.152, 0.1029, 0.9792], ["Zr", 0.3879, 0.8591, 0.7176], ["O", 0.2262, 0.873, 0.0856], ["O", 0.5035, 0.7843, 0.3565], ["Zr", 0.0863, 0.4579, 0.034], ["O", 0.3878, 0.1219, 0.0253], ["O", 0.4586, 0.7198, 0.6285], ["O", 0.2327, 0.1427, 0.4668], ["O", 0.9161, 0.3146, 0.7285], ["O", 0.9548, 0.822, 0.9027], ["N", 0.7565, 0.7025, 0.4196]]}, "run_times": ["r²SCAN and HSE06 on the channel's crystal in our DFT code (8 atoms): 59 s on 16 vCPUs (AMD EPYC).", "melt, quench and vibrations of the glass with PET-MAD, 6 runs (103 atoms): 1,175 to 1,328 s each on 4 vCPUs (Intel Xeon).", "r²SCAN relaxation of the glass in our DFT code, 6 runs (103 atoms): 231 to 883 s each on 16 vCPUs (AMD EPYC, Intel Xeon).", "levels of the glass in our DFT code, once with HSE06 and twice with dielectric-dependent PBE0, 6 runs (103 atoms): 333 to 841 s each on 16 vCPUs (AMD EPYC, Intel Xeon).", "melt and quench of the insulator on the channel with PET-MAD, 10 runs (272 atoms): 705 to 1,383 s each on 16 vCPUs (AMD EPYC, Intel Xeon).", "r²SCAN relaxation of the stack in our DFT code, 10 runs (272 atoms): 564 to 2,180 s each on 16 vCPUs (Intel Xeon)."]}